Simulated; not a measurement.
{"property": "XPS core-level shifts at a defect", "host": "wurtzite GaN", "formula": "GaN", "space_group": "P6_3mc", "defect": "an interstitial Cu", "symbol": "Cu_i(+1)", "charge": 1, "series": ["Core-level shifts of the host's atoms around an interstitial guest in wurtzite GaN"], "method": "Every value is calculated by DFT, and not measured, in the plane-wave PAW program VASP 6.6.1. The cell has 156 sites, on a lattice from r²SCAN in our DFT code, with one mean-value k-point, a cutoff of 410 eV, a finer grid for the density than usual and the PAW files Cu, Ga_d_GW and N. The start is the lowest state of this charge in an earlier search of many sites, shapes and spins, in r²SCAN and HSE06. Its relaxation is in the meta-GGA r²SCAN, as a closed shell. That state's bonds, charges and core levels are used to choose at most three atoms, within 5.5 Å of the defect. On that structure, r²SCAN, the screened hybrid HSE06 and the GGA PBEsol give each one's binding energy as the difference of two total energies (ΔSCF), without and with a whole core hole. Its electron leaves the cell, the valence electrons relax, and the atoms and the other core electrons are held. The hole has no spin, and there is no spin–orbit coupling. Such an energy holds a constant of the PAW file, so only its shift is given, from a reference in the same supercell. Our own code aligns each cell with the perfect one by its far atoms' core levels, and takes out the potential of a charged defect's images, as Kumagai and Oba's point charges (Phys. Rev. B 89, 195205) in the crystal's calculated static permittivity. Bader charges are from critic2, with the smooth valence density summed in the whole density's basins, so they can differ from all-electron ones. The warm-ups start from neutral atoms' density, which in a charged cell draws a harmless warning from VASP's mixer (BRMIX).", "definitions": "A positive shift is to a higher binding energy. It's that between two peaks of one sample, with one Fermi level, in the limit of few defects. A defect that moves the Fermi level also moves all the peaks together, which isn't counted. A charged defect's own potential is counted, with no screening by free carriers or by a nearby defect of the other sign. The initial-state part is from the Kohn–Sham core level in the ground state, and the screening part is the rest, which is negative where the electrons screen the hole better than at the reference. The final state is the one that an SCF with a closed shell reached, and there are no satellites, widths or intensities. Few atoms lie beside a dilute defect, so a shift doesn't show that its peak could be seen. A small v is a vacancy.", "lab_check": "This method missed its lab check, whose mark was a mean miss of 25%. On 36 shifts of a host's atom with one or two known bonds changed, r²SCAN's mean miss was 0.63 eV, or 56% of the measured shifts' mean size (59% in HSE06 and 52% in PBEsol). Of the 34 that were measured at 0.3 eV or more, it gave 33 the right sign and 1 almost no shift, but it gave the smaller shift of Si–H in silicon the wrong sign. All are lines of O, C, Si, Ge or As, so no metal's line was checked, and none was measured at a lone defect in a bulk crystal. They are of the same bond at a surface, at an interface or in a film, where its strain, screening and charge differ. Our shift was too large in 13 of the 14 where our defect was charged (mostly O–H), and too small in 15 of the 22 where it was neutral. On 6 shifts between two forms of a guest, mostly in heavily doped or implanted samples, r²SCAN's mean miss was 2.55 eV (89%), with every sign right. Most of that miss is from two shifts in SiO₂ between forms of opposite charge, which it made about 2.5 times too large.", "known_error": "In our tests in r²SCAN, a cell about twice as large moved 35 shifts at 16 charged defects by a mean 0.02 eV (1.5% of their mean size) and at most 0.08, and 12 shifts at 6 neutral ones by a mean 0.04 eV (6%) and at most 0.15, at a deep defect in silicon. A cutoff of 600 eV with harder PAW files for the light elements moved 20 shifts by a mean 0.01 eV (0.7%). Like atoms' core levels in the perfect cells differ by up to 0.04 eV, and mostly by under 0.01, so a shift of under 0.1 eV means little. Searching 47 defects again, with three times the random moves, found a state that was over 0.1 eV lower at 5 of their 154 stable charges (3%), all in oxides.", "notes": ["Cu's own line isn't given, as this defect is the reference for Cu's other forms in this crystal."], "lines": [{"line": "N 1s", "atom": "N4", "which": "the N whose bonds the defect changes most, or one of several such, which is on or near a site of its own, 2.0 Å from the nearest part of the defect", "neighbours_in_r²SCAN": "4 Ga at 1.94 to 2.05 Å and 1 Cu at 2.00 Å", "Bader_charge_in_r²SCAN_e": -1.58, "against": "the line of N in the perfect crystal", "shift_eV": {"r²SCAN": 0.56, "HSE06": 0.59, "PBEsol": 0.56}, "agreement_between_methods": "The three methods agree on the sign. They span 0.03 eV, or 5% of their mean size.", "parts_in_r²SCAN_eV": {"initial_state": 0.79, "screening": -0.23}, "alignment_and_images_included_in_r²SCAN_eV": 0.4, "reference_sites_in_r²SCAN": [{"neighbours": "4 Ga at 1.95 Å", "Bader_charge_e": -1.61}]}, {"line": "Ga 2p", "atom": "Ga5", "which": "the Ga whose bonds the defect changes most, or one of several such, which is on or near a site of its own, 2.4 Å from the nearest part of the defect", "neighbours_in_r²SCAN": "4 N at 1.90 to 2.05 Å and 1 Cu at 2.37 Å", "Bader_charge_in_r²SCAN_e": 1.57, "against": "the line of Ga in the perfect crystal", "shift_eV": {"r²SCAN": 0.66, "HSE06": 0.7, "PBEsol": 0.64}, "agreement_between_methods": "The three methods agree on the sign. They span 0.06 eV, or 9% of their mean size.", "parts_in_r²SCAN_eV": {"initial_state": 0.74, "screening": -0.08}, "alignment_and_images_included_in_r²SCAN_eV": 0.4, "reference_sites_in_r²SCAN": [{"neighbours": "4 N at 1.95 Å", "Bader_charge_e": 1.61}]}], "structure_in_r²SCAN": {"shape": "One Cu lies between the sites, with 3 N at 2.00 Å and 6 Ga at 2.37 to 2.39 Å.", "largest_force_eV_per_Å": 0.03, "triplet_above_the_closed_shell_at_this_structure_and_k_point_eV": 2.99, "nearest_and_most_shifted_atoms": {"columns": "atom, x, y and z (Å from the defect's middle), Bader charge (e), and initial-state shift (eV; Ga 2p and N 1s) from its own site in the perfect crystal, or for one of the defect's own atoms from its reference", "rows": ["Cu1 0.000 0.000 0.000 +0.44 –", "N2 -1.642 0.948 0.625 -1.58 +0.79", "N3 0.000 -1.897 0.626 -1.58 +0.79", "N4 1.644 0.947 0.627 -1.58 +0.79", "Ga5 0.001 1.954 1.338 +1.57 +0.74", "Ga6 -1.695 -0.978 1.335 +1.57 +0.73", "Ga7 1.695 -0.979 1.336 +1.57 +0.73", "Ga8 1.667 0.958 -1.423 +1.58 +0.68", "Ga9 -1.663 0.959 -1.427 +1.58 +0.68", "Ga10 0.001 -1.924 -1.424 +1.58 +0.68", "N11 0.003 1.846 -1.993 -1.59 +0.49", "N12 1.603 -0.927 -1.993 -1.59 +0.49", "N13 -1.601 -0.927 -1.995 -1.59 +0.49", "N14 1.598 -0.926 3.243 -1.61 +0.43", "N15 -1.599 -0.925 3.243 -1.61 +0.43", "N16 0.001 1.846 3.245 -1.61 +0.44"]}, "primitive_cell_Å": ["3.1839 0.0000 0.0000", "-1.5920 2.7574 0.0000", "0.0000 0.0000 5.1846"], "supercell_matrix": [[3, -1, 1], [-2, -3, 2], [1, -2, -2]], "nearest_image_Å": 12.6}, "run_times": ["r²SCAN relaxation in VASP, with core levels and a triplet's single point (157 atoms): 2,629 s on 16 vCPUs (AMD EPYC).", "r²SCAN relaxation of the perfect cell in VASP, with core levels (156 atoms): 701 s on 16 vCPUs (AMD EPYC).", "r²SCAN single point in VASP, and its Bader charges in critic2, 2 runs (156 to 157 atoms): 605 to 951 s each on 16 vCPUs (AMD EPYC).", "r²SCAN single points without a core hole and with each, in VASP, from a semilocal warm-up, 3 runs (156 to 157 atoms): 877 to 1,093 s each on 16 vCPUs (AMD EPYC).", "HSE06 single point without a core hole, in VASP, from a semilocal warm-up, 2 runs (156 to 157 atoms): 3,015 to 3,392 s each on 16 vCPUs (AMD EPYC).", "HSE06 single point with a core hole, in VASP, from a semilocal warm-up, 4 runs (156 to 157 atoms): 1,786 to 2,820 s each on 16 vCPUs (AMD EPYC, Intel Xeon).", "PBEsol single points without a core hole and with each, in VASP, from a semilocal warm-up, 3 runs (156 to 157 atoms): 486 to 1,078 s each on 16 vCPUs (AMD EPYC).", "PBEsol single point without a core hole, in VASP, from a semilocal warm-up (156 atoms): 181 s on 16 vCPUs (Intel Xeon)."]}